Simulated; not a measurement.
{"material": "NbNiP2", "space_group": "Pnma (62)", "method": "Plane-wave PAW DFT in our DFT code, on a perfect, fully ordered crystal, which may really be disordered, or stable only at another pressure or temperature. The main method, r²SCAN, relaxed it at 0 K within its space group, and searched its primitive cell for a lower electronic or magnetic state. Its Fermi surface is in r²SCAN, PBEsol, LAK (the meta-GGA of Lebeda, Aschebrock and Kümmel), HSE06 and r²SCAN with spin–orbit coupling, all from that structure and any moments, with no further search. Spin–orbit coupling is left out unless it's named. The interpolated bands were cut into sheets at a row of energies, for a thermal mean at 295 K, and Chambers's formula was summed over the electrons' semiclassical orbits on them, without magnetic breakdown. Except in any section on phonons, the scattering isn't calculated. Every state is assumed to have either the same mean free path λ or the same relaxation time, whose size then cancels from the weak-field Hall coefficient. In r²SCAN, PBEsol, LAK, HSE06 and r²SCAN with spin–orbit coupling the sheets are the program's coarser ones, since the run with the usual ones failed. The Hall tensors for assumed scattering in r²SCAN, PBEsol, LAK, HSE06 and r²SCAN with spin–orbit coupling, at 295 K, and any bands' parts of them, come instead from further runs, in which our own code summed the weak-field limit of Chambers's formula over the sheets' triangles, with no orbits. Those sheets were cut at the usual accuracy, though in PBEsol, LAK, HSE06 and r²SCAN with spin–orbit coupling without the program's optional refinement.", "definitions": "The Hall tensor R is that of E = (R B) × J, and is negative for electrons. Its mean is a third of its trace. The Hall density is 1/|eR|, from that mean, and counts the carriers only for a single round pocket. ρλ is the resistivity times an equal path, and its mean is that of the mean conductivity. The Hall mobility is the size of the mean R over the mean resistivity, so in an anisotropic metal it mixes directions. It's left out where the anisotropy is extreme, or puts it above the mobility for every choice of axes. The ballistic conductance is per area of the named plane. x lies along a, y in the plane of a and b, and z at right angles to both.", "tests": "Our tests, as shares of a Hall tensor's largest component (or of 0.5e-10 m³/C, if that is more), for assumed scattering: in the main method, finer meshes and sheets moved about 4,000 metals' tensors at 0 K by a median 0.3%, about one in 100 by over 10%, and the worst by 56%. Our own sum over the triangles stands in for the orbits where the usual sheets failed, where ρλ differs over tenfold between directions, or where the tensors at 0 and 295 K lie very far apart. In PBEsol, VASP with BoltzTraP2 repeated 131 cells of up to 8 atoms within a median 2.5% for equal paths and 5% for equal times, though a tenth were over about 20% off, and the worst 73%. The finer settings moved the mean transverse magnetoresistance at 100 T nm by a median 0.3% of itself and up to 20%, where it's over 0.001%. HSE06's k-mesh is twice as coarse as the others', and neither it nor the phonons' meshes were tested.", "lab_check": "Our Hall coefficients missed their lab check, which was fixed beforehand for equal paths. In 15 nonmagnetic compounds at room temperature, two of them silicides and none an aluminide, the main method's differed from the measured ones by a median 59%, with one sign wrong, and 5 of 14 elements' signs were wrong too. For equal times the compounds' differed by 57%, with no sign wrong. With the phonons' own scattering they differed by 39%, with no sign wrong, in the 14 that gave a value. Most of the measurements are of films or were read off figures, and three doubtful ones were left out. Other studies of three of our worst misses, which we looked for only afterwards, differ from those used by up to tenfold and lie nearer to ours, so these figures may overstate our errors up to twofold.", "series": ["Crystals in Pnma with 4 Nb, 4 Ni and 4+4 X in the primitive cell: Hall coefficients"], "doubts": ["Some of these results are doubtful; see the notes after them."], "with_the_phonons'_scattering": "Its phonons weren't calculated, so its stability is unchecked too.", "Hall_coefficient_at_295_K_for_assumed_scattering_1e-10_m3_C": {"r²SCAN": {"equal_mean_free_paths": {"field along a": 7.79, "field along b": 2.07, "field along c": 0.561, "mean": 3.48}, "equal_relaxation_times": {"field along a": 12.4, "field along b": 2.17, "field along c": 1.09, "mean": 5.21}}, "PBEsol": {"equal_mean_free_paths": {"field along a": 10.5, "field along b": 1.43, "field along c": 0.718, "mean": 4.22}, "equal_relaxation_times": {"field along a": 13.7, "field along b": 2.17, "field along c": 1.71, "mean": 5.85}}, "LAK": {"equal_mean_free_paths": {"field along a": 6.13, "field along b": 2.77, "field along c": 0.665, "mean": 3.19}, "equal_relaxation_times": {"field along a": 11.6, "field along b": 2.17, "field along c": 0.739, "mean": 4.85}}, "HSE06": {"equal_mean_free_paths": {"field along a": 11.1, "field along b": 3.39, "field along c": 1.28, "mean": 5.26}, "equal_relaxation_times": {"field along a": 12.0, "field along b": 1.92, "field along c": 0.525, "mean": 4.83}}, "r²SCAN with spin–orbit coupling": {"equal_mean_free_paths": {"field along a": 8.68, "field along b": 2.75, "field along c": 0.341, "mean": 3.92}, "equal_relaxation_times": {"field along a": 13.2, "field along b": 2.67, "field along c": 1.02, "mean": 5.64}}}, "its_mean_for_equal_paths": {"sign": "All 5 methods with a value have it positive, though they share that assumption.", "range_across_methods_1e-10_m3_C": 2.07, "as_percent_of_their_mean_size": 52.0}, "from_that_mean": {"r²SCAN": {"sign": "as of holes", "Hall_density_1e22_per_cm3": 1.8, "Hall_density_per_atom": 0.246, "Hall_mobility_for_each_nm_of_path_cm2_V_s": 1.35}, "PBEsol": {"sign": "as of holes", "Hall_density_1e22_per_cm3": 1.48, "Hall_density_per_atom": 0.203, "Hall_mobility_for_each_nm_of_path_cm2_V_s": 1.68}, "LAK": {"sign": "as of holes", "Hall_density_1e22_per_cm3": 1.96, "Hall_density_per_atom": 0.269, "Hall_mobility_for_each_nm_of_path_cm2_V_s": 1.23}, "HSE06": {"sign": "as of holes", "Hall_density_1e22_per_cm3": 1.19, "Hall_density_per_atom": 0.163, "Hall_mobility_for_each_nm_of_path_cm2_V_s": 1.98}, "r²SCAN with spin–orbit coupling": {"sign": "as of holes", "Hall_density_1e22_per_cm3": 1.59, "Hall_density_per_atom": 0.218, "Hall_mobility_for_each_nm_of_path_cm2_V_s": 1.49}}, "by_band_in_r²SCAN_for_equal_paths": {"about": "The bands near the Fermi level, upwards in energy, but for those with next to no part. Two that a screw axis sticks together on a face of the zone count as one.", "bands": [{"percent_of_the_conductivity": 45.6, "part_of_the_mean_Hall_coefficient_1e-10_m3_C": 9.47}, {"percent_of_the_conductivity": 54.4, "part_of_the_mean_Hall_coefficient_1e-10_m3_C": -6.0}]}, "magnetoresistance": {"about": "The rise of the resistivity in a field, in % and to no finer than 0.001, for equal paths. It depends only on the field times the path. A mean is over fields and currents along x, y and z. These values have no lab check.", "transverse_mean": {"r²SCAN": {"100 T nm": 2.2, "1000 T nm": 58.0}, "PBEsol": {"100 T nm": 2.0, "1000 T nm": 53.0}, "LAK": {"100 T nm": 2.3, "1000 T nm": 60.0}, "HSE06": {"100 T nm": 2.0, "1000 T nm": 54.0}, "r²SCAN with spin–orbit coupling": {"100 T nm": 3.4, "1000 T nm": 80.0}}, "longitudinal_mean": {"r²SCAN": {"100 T nm": 0.88, "1000 T nm": 21.0}, "PBEsol": {"100 T nm": 0.86, "1000 T nm": 22.0}, "LAK": {"100 T nm": 0.88, "1000 T nm": 20.0}, "HSE06": {"100 T nm": 0.81, "1000 T nm": 20.0}, "r²SCAN with spin–orbit coupling": {"100 T nm": 0.75, "1000 T nm": 13.0}}, "in_r²SCAN_at_100_T_nm": {"field along x": {"current along x": 0.69, "current along y": 3.2, "current along z": 3.0}, "field along y": {"current along x": 0.71, "current along y": 0.92, "current along z": 2.5}, "field along z": {"current along x": 1.2, "current along y": 2.5, "current along z": 1.0}}}, "Fermi_surface": {"r²SCAN": {"rho_lambda_1e-16_ohm_m2": {"along a": 22.0, "along b": 25.9, "along c": 30.3, "mean": 25.6}, "mean_speed_1e5_m_s": 3.95, "ballistic_conductance_1e15_S_m2": {"(001)": 0.256, "(100)": 0.306, "(010)": 0.286, "(110)": 0.302, "(101)": 0.307, "(011)": 0.283, "(111)": 0.299}}, "PBEsol": {"rho_lambda_1e-16_ohm_m2": {"along a": 21.7, "along b": 24.8, "along c": 30.3, "mean": 25.1}, "mean_speed_1e5_m_s": 3.74, "ballistic_conductance_1e15_S_m2": {"(001)": 0.259, "(100)": 0.311, "(010)": 0.297, "(110)": 0.312, "(101)": 0.312, "(011)": 0.294, "(111)": 0.308}}, "LAK": {"rho_lambda_1e-16_ohm_m2": {"along a": 22.0, "along b": 26.7, "along c": 30.8, "mean": 26.0}, "mean_speed_1e5_m_s": 3.99, "ballistic_conductance_1e15_S_m2": {"(001)": 0.251, "(100)": 0.304, "(010)": 0.278, "(110)": 0.296, "(101)": 0.305, "(011)": 0.276, "(111)": 0.294}}, "HSE06": {"rho_lambda_1e-16_ohm_m2": {"along a": 22.0, "along b": 28.2, "along c": 31.2, "mean": 26.5}, "mean_speed_1e5_m_s": 5.04, "ballistic_conductance_1e15_S_m2": {"(001)": 0.245, "(100)": 0.301, "(010)": 0.266, "(110)": 0.287, "(101)": 0.305, "(011)": 0.265, "(111)": 0.285}}, "r²SCAN with spin–orbit coupling": {"rho_lambda_1e-16_ohm_m2": {"along a": 22.4, "along b": 25.9, "along c": 32.1, "mean": 26.2}, "mean_speed_1e5_m_s": 3.91, "ballistic_conductance_1e15_S_m2": {"(001)": 0.243, "(100)": 0.298, "(010)": 0.282, "(110)": 0.299, "(101)": 0.3, "(011)": 0.279, "(111)": 0.295}}}, "at_0_K": {"Hall_coefficient_1e-10_m3_C": {"r²SCAN": {"equal_mean_free_paths": {"field along a": 9.21, "field along b": 2.32, "field along c": 2.38, "mean": 4.64}, "equal_relaxation_times": {"field along a": 13.8, "field along b": 2.66, "field along c": 1.83, "mean": 6.09}}}, "largest_change_of_a_component_with_finer_meshes_and_sheets_in_r²SCAN": {"equal_mean_free_paths": {"1e-10_m3_C": 0.022, "percent_of_the_largest_component": 0.2}, "equal_relaxation_times": {"1e-10_m3_C": 0.041, "percent_of_the_largest_component": 0.3}}}, "copper_calculated_likewise": {"Hall_coefficient_at_295_K_1e-10_m3_C": {"with_the_phonons'_scattering": {"r²SCAN": -0.399, "PBEsol": -0.389, "RPBE": -0.477}, "equal_mean_free_paths": {"r²SCAN": -0.357, "PBEsol": -0.358, "LAK": -0.35, "HSE06": -0.375}, "equal_relaxation_times": {"r²SCAN": -0.452, "PBEsol": -0.453, "LAK": -0.444, "HSE06": -0.472}}, "transverse_magnetoresistance_at_100_T_nm_percent": {"r²SCAN": 0.027, "PBEsol": 0.027, "LAK": 0.027, "HSE06": 0.028}}, "structure_in_r²SCAN": {"conventional_cell": {"lengths_A": [5.3915, 3.34, 12.1874], "angles_deg": [90.0, 90.0, 90.0]}, "primitive_vectors_A": [[5.3915, 0.0, 0.0], [0.0, 3.34, 0.0], [0.0, 0.0, 12.1874]], "fractional_sites": [["Nb", 0.0141, 0.25, 0.1702], ["Nb", 0.4859, 0.75, 0.6702], ["Nb", 0.9859, 0.75, 0.8298], ["Nb", 0.5141, 0.25, 0.3298], ["Ni", 0.0169, 0.25, 0.4146], ["Ni", 0.4831, 0.75, 0.9146], ["Ni", 0.9831, 0.75, 0.5854], ["Ni", 0.5169, 0.25, 0.0854], ["P", 0.1376, 0.25, 0.6901], ["P", 0.3624, 0.75, 0.1901], ["P", 0.8624, 0.75, 0.3099], ["P", 0.6376, 0.25, 0.8099], ["P", 0.195, 0.25, 0.9632], ["P", 0.305, 0.75, 0.4632], ["P", 0.805, 0.75, 0.0368], ["P", 0.695, 0.25, 0.5368]]}, "notes_on_the_results": {"doubts": ["In r²SCAN its bands' parts of the mean Hall coefficient for equal paths nearly cancel, so unequal scattering could change even its sign."]}, "run_times": ["r²SCAN relaxation of the crystal, with a search for lower electronic states, in our DFT code (16 atoms): 191 s on 32 vCPUs (AMD EPYC).", "r²SCAN Fermi sheets at 295 K, with their orbits in a magnetic field, in our DFT code, in which at least one calculation stopped for want of memory: 177 s on 16 vCPUs (Intel Xeon).", "r²SCAN Fermi sheets at 295 K, with their orbits in a magnetic field, in our DFT code (16 atoms): 44 s on 16 vCPUs (AMD EPYC).", "r²SCAN Fermi sheets at 0 K, with their orbits in a magnetic field, in our DFT code, 2 runs (16 atoms): 55 to 81 s each on 16 vCPUs (AMD EPYC, Intel Xeon).", "PBEsol Fermi sheets at 295 K, with their orbits in a magnetic field, in our DFT code, in which at least one calculation stopped for want of memory: 154 s on 16 vCPUs (AMD EPYC).", "PBEsol Fermi sheets at 295 K, with their orbits in a magnetic field, in our DFT code (16 atoms): 58 s on 16 vCPUs (AMD EPYC).", "LAK Fermi sheets at 295 K, with their orbits in a magnetic field, in our DFT code, in which at least one calculation stopped for want of memory: 285 s on 16 vCPUs (Intel Xeon).", "LAK Fermi sheets at 295 K, with their orbits in a magnetic field, in our DFT code (16 atoms): 247 s on 16 vCPUs (Intel Xeon).", "HSE06 Fermi sheets at 295 K, with their orbits in a magnetic field, in our DFT code, in which at least one calculation stopped for want of memory: 227 s on 16 vCPUs (AMD EPYC).", "HSE06 Fermi sheets at 295 K, with their orbits in a magnetic field, in our DFT code (16 atoms): 148 s on 16 vCPUs (AMD EPYC 9755).", "r²SCAN with spin–orbit coupling Fermi sheets at 295 K, with their orbits in a magnetic field, in our DFT code, in which at least one calculation stopped for want of memory: 616 s on 16 vCPUs (Intel Xeon).", "r²SCAN with spin–orbit coupling Fermi sheets at 295 K, with their orbits in a magnetic field, in our DFT code (16 atoms): 140 s on 16 vCPUs (AMD EPYC).", "r²SCAN Fermi sheets at 295 K, for the sum over their triangles, in our DFT code (16 atoms): 371 s on 16 vCPUs (AMD EPYC).", "PBEsol Fermi sheets at 295 K, for the sum over their triangles, in our DFT code (16 atoms): 36 s on 16 vCPUs (AMD EPYC).", "LAK Fermi sheets at 295 K, for the sum over their triangles, in our DFT code (16 atoms): 40 s on 16 vCPUs (AMD EPYC).", "HSE06 Fermi sheets at 295 K, for the sum over their triangles, in our DFT code (16 atoms): 340 s on 16 vCPUs (Intel Xeon).", "r²SCAN with spin–orbit coupling Fermi sheets at 295 K, for the sum over their triangles, in our DFT code (16 atoms): 376 s on 16 vCPUs (Intel Xeon)."]}